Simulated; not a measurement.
{"formula": "Sn2S3", "space_group": "P2_1/m", "property": "surface energy and band edges", "of": {"face": "(1 0 0)", "terminations": ["S, with Sn (out of SnS) at 0.66 Å and SnS at 2.41 Å beneath it as cut", "S (out of SnS), with Sn at 1.62 Å beneath it as cut"]}, "method": {"name": "r²SCAN+rVV10 on a slab, with HSE06 for the band edges that are marked so", "program": "dft", "known_error": "In our tests on ten faces, ionisation energies were on average 0.4 eV off in HSE06 and 0.8 in r²SCAN, and up to 1.1 and 1.7 too low (MgO), and seven faces' affinities 0.3 and 0.4 eV off on average, and up to 0.9 and 1.2; the surface energy is untested."}, "notes": ["Layers, chains or molecules can stay where the learned potential left them, with forces under the limit, so the outer atoms' moves are unsure.", "The cut isn't flat, but goes round some atoms.", "The cut breaks 3.1 Sn–S (2.66 Å) bonds per nm², besides 6.3 Sn–S (3.13 Å) contacts, for the two new faces together.", "The slab's two sides differ, so its energy and stress are their means, and any pair of numbers is in the order of the terminations.", "The slab is bare and stoichiometric. A learned potential (PET-OMat) chose its cut and starting positions, from which r²SCAN+rVV10 relaxed it, with its middle held. A reconstruction may have been missed.", "The values leave out spin–orbit coupling."], "caution": "The crystal's structure or ground state is in some doubt; see the notes after the results.", "values": {"mean_surface_energy_J_per_m2": 0.32, "ionisation_energy_eV": [5.25, 6.02], "electron_affinity_eV": [4.71, 5.47], "ionisation_energy_hse06_eV": [5.47, 6.26], "electron_affinity_hse06_eV": [4.52, 5.31], "mean_tensile_surface_stress_averaged_over_directions_N_per_m": 0.8, "outer_atoms_move_out_from_slab_middle_A": [{"S": -0.19}, {"S": 0.06}]}, "measured": ["Measured on Sn2S3 (Pnma): electron affinity 3.56 eV (single crystal, 300 K, XPS and IPES).", "Measured on Sn2S3 (Pnma): ionisation energy 4.66 eV (single crystal, XPS valence band edge and secondary electron cutoff).", "Measured on Sn2S3 (Pnma): ionisation energy 4.66 eV (single crystal, 300 K, XPS)."], "structure": {"cell": {"a": 7.651, "b": 3.755, "c": 8.511, "beta": 98.19}, "sites": [["Sn", "2e", 0.1163, 0.25, 0.3408], ["Sn", "2e", 0.6715, 0.25, 0.1319], ["S", "2e", 0.1152, 0.25, 0.8987], ["S", "2e", 0.5564, 0.25, 0.8297], ["S", "2e", 0.7972, 0.25, 0.4401]], "relaxed_in": "r²SCAN+rVV10", "starting_structure": "a calculated one from the Alexandria database", "slab": {"atoms": 30, "thickness_A": 22.7, "surface_cell": {"a": 3.76, "b": 8.51, "gamma": 90.0}}}, "ground_state": {"method": "r²SCAN+rVV10", "program": "dft", "energy_above_hull_meV_per_atom": 72, "magnetic_order": "none"}, "notes_on_the_results": {"notes": ["Another cut of this face gives 0.34 J/m², as the mean of its two sides.", "The remaining notes are on the crystal's structure and ground state.", "The crystal lies 72 meV per atom above another structure of this formula, a measured one (COD 9011236) in space group Pnma.", "At its size, the gap in r²SCAN+rVV10 is typically 20 to 40% too narrow, by our tests, and can be under half the real one."]}, "run_times": {"this_property": ["The learned potential PET-OMat, first guess at the structure, which DFT may not use (10 atoms): 12 s on 4 vCPUs (Intel Xeon).", "The learned potential PET-OMat, screening and relaxations of candidate slabs, 3 runs (at most 128 atoms): from 42 s (1 face) to 4.3 min (14 faces) on 16 vCPUs, summing to 6.1 min.", "r²SCAN+rVV10 relaxation in a fixed cell, 8 runs (18 k-points, cell with vacuum): from 25 s (20 atoms, 7 steps) to 52 s (30 atoms, 8 steps) on 16 vCPUs (Intel Xeon), summing to 4.8 min.", "r²SCAN+rVV10 single point, 19 runs: from 5 s (10 atoms, 160 k-points) to 2.9 min (60 atoms, 64 k-points, cell with vacuum) on 16 vCPUs, summing to 13 min.", "r²SCAN+rVV10 single point, 5 runs: from 13 s (10 atoms, 128 k-points) to 26 s (20 atoms, 10 k-points, cell with vacuum) on 4 vCPUs (Intel Xeon), summing to 1.8 min.", "r²SCAN+rVV10 single point with band energies, 4 runs (cell with vacuum): from 51 s (40 atoms, 24 k-points, bands at 21 k-points) to 81 s (30 atoms, 32 k-points, bands at 26 k-points) on 16 vCPUs (Intel Xeon), summing to 4.3 min.", "r²SCAN+rVV10 single point with band energies, 2 runs (10 atoms, bands at 1 k-point): 9 s (80 k-points) and 11 s (72 k-points) on 4 vCPUs (Intel Xeon).", "HSE06 single point with band energies (10 atoms, 72 k-points, bands at 5 k-points): 26 s on 16 vCPUs (AMD EPYC).", "HSE06 single point, 4 runs (cell with vacuum): from 62 s (20 atoms, 15 k-points) to 1.8 min (20 atoms, 10 k-points) on 16 vCPUs (Intel Xeon), summing to 5.5 min.", "Together these used 9.2 vCPU-hours.", "These runs were for 5 cuts of its faces together."]}}